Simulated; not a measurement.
{"formula": "Li7Ti5O12", "space_group": "P1", "property": "refractive index and optical absorption", "method": {"name": "r²SCAN+U by independent particles, moved to HSE06's gap, without excitons, local fields, phonons or spin–orbit coupling", "program": "dft", "known_error": "We have no test on magnets, and in our tests on 54 other crystals with direct gaps over 1.2 eV, it missed the refractive index measured below the gap by 3% on average."}, "notes": ["HSE06 can hold up moments and open a false gap in a compound that is really a metal, as many with one d electron or a mixed valence are.", "The onsets share the error of HSE06's gap. In our tests on seven magnetic oxides of Ti or V, HSE06's gap was 0.9 to 2.2 eV wider than the measured one.", "Coordinates of k are in the reciprocal axes of the conventional cell.", "The remaining notes are on the crystal's structure and ground state.", "r²SCAN+U can choose the wrong magnetic order, or give one to a crystal that really has none.", "A U can give moments to a compound with one d electron that really has none, as it does the metal SrVO₃, and VO₂, whose ions really pair.", "With a U, an order of the d orbitals can distort a crystal far more than it really does."], "caution": "Some of these results are doubtful; see the notes after them.", "structure": {"cell": {"a": 5.105, "b": 5.108, "c": 9.829, "alpha": 95.01, "beta": 94.9, "gamma": 119.98}, "sites": [["Li", "1a", 0, 0, 0], ["Li", "1a", 0.0706, 0.3995, 0.2458], ["Li", "1a", 0.15, 0.8057, 0.4894], ["Li", "1a", 0.3058, 0.6468, 1], ["Li", "1a", 0.4834, 0.4849, 0.4946], ["Li", "1a", 0.6594, 0.3055, 0], ["Li", "1a", 0.8275, 0.1533, 0.4891], ["Ti", "1a", 0.2254, 0.2208, 0.745], ["Ti", "1a", 0.4041, 0.0672, 0.2482], ["Ti", "1a", 0.5714, 0.9116, 0.7449], ["Ti", "1a", 0.7352, 0.7313, 0.2422], ["Ti", "1a", 0.9155, 0.5652, 0.745], ["O", "1a", 0.0323, 0.7205, 0.133], ["O", "1a", 0.1072, 0.0786, 0.3574], ["O", "1a", 0.1892, 0.5257, 0.6241], ["O", "1a", 0.2782, 0.9403, 0.8685], ["O", "1a", 0.3916, 0.3621, 0.133], ["O", "1a", 0.4651, 0.795, 0.3574], ["O", "1a", 0.5312, 0.1845, 0.6266], ["O", "1a", 0.6056, 0.6012, 0.851], ["O", "1a", 0.6739, 0.0027, 0.1329], ["O", "1a", 0.749, 0.4364, 0.3575], ["O", "1a", 0.8733, 0.868, 0.6265], ["O", "1a", 0.9458, 0.2746, 0.8714]], "relaxed_in": "r²SCAN+U (U = 1.4 eV on Ti)", "starting_structure": "a calculated one from the Materials Project"}, "values": {"refractive_index_at_long_wavelengths": 2.24, "electronic_permittivity": 5.02, "refractive_index_at_589_nm": 2.92, "refractive_index_at_589_nm_by_polarisation": {"perpendicular to the ab plane": 2.09, "along a": 3.24, "nearly perpendicular to the ac plane": 3.28}, "birefringence_at_long_wavelengths": 0.359, "birefringence_at_589_nm": 1.191, "abbe_number": null, "onset_of_direct_absorption_at_1_per_μm_eV": 1.85, "onset_above_band_gap_eV": 0.56, "onset_of_direct_absorption_at_10_per_μm_eV": 2.21, "direct_absorption_at_589_nm_per_μm": 4.4, "efficiency_of_an_ideal_solar_cell_0.5_μm_thick_by_direct_absorption_percent": 17.8}, "ground_state": {"method": "r²SCAN+U", "program": "dft", "energy_above_hull_meV_per_atom": 8, "magnetic_order": "ferromagnetic", "kind_of_order_is_decided_in_this_method": false}, "notes_on_the_results": {"notes": ["Every transition is moved up by 0.84 eV, which makes the least direct gap 1.64 eV, as in HSE06. The band gap in HSE06 is 1.29 eV, and without a phonon or the flip of a spin nothing is absorbed between the two.", "The transition across r²SCAN+U's least direct gap, at a point near k = (0, 0.11, −0.5), is forbidden or nearly so: its Kane energy 2|p|²/m is under 0.01 eV. No transition at that point up to 3.0 eV higher has a mean Kane energy of 1 eV.", "The polarisations' onsets lie close together: their spread, from where one reaches 1 per μm to where all do, is 0.03 eV.", "Up to 9 eV, the mean ε₂, smoothed by 0.1 eV, has peaks of 5.5 at 2.5 eV, 4.0 at 5.9 eV, 7.8 at 8.2 eV and 7.6 at 8.7 eV.", "Light of 589 nm lies above the direct gap, so the index there is the real part of a complex one, which we haven't tested and which can change fast with the wavelength. The mean index doesn't rise from 656 nm to 486, where it is 2.57 and 2.33, so it has no Abbe number.", "Sunlight (AM1.5G) offers 36.0 mA/cm² above the band gap of 1.29 eV, of which a film 500 nm thick on a mirror, with no reflection at its front, absorbs 19.7 by direct transitions. With only the radiative loss of a perfect absorber with that gap, a film's efficiency would be 17.8%. That is as uncertain as the absorption near the edge.", "The shift exceeds the gap that it corrects, so the strength of the absorption near the edge is uncertain. Where that absorption is strong, the index is uncertain too, even at long wavelengths. In a magnet one shift for all transitions is crude, and those within an ion's own shell, which colour many such crystals, are missing.", "The remaining notes are on the crystal's structure and ground state.", "The crystal's relaxation began in space group C2/m with 24 atoms in the primitive cell, and didn't keep that symmetry.", "The magnetic order is undecided, since the lowest states are too close to rank with confidence."]}, "run_times": {"this_property": ["HSE06 single point with band energies (24 atoms, 32 k-points, bands at 6 k-points, spin-polarised): 49 s on 16 vCPUs (AMD EPYC).", "r²SCAN+U single point with independent-particle optics (24 atoms, 224 k-points, 159 bands, k·p interpolation between the k-points, spin-polarised): 3.8 min on 16 vCPUs (Intel Xeon).", "r²SCAN+U single point with independent-particle optics (24 atoms, 224 k-points, 1 k-point for the optics, 54 empty bands, spin-polarised): 2.7 min on 16 vCPUs (Intel Xeon).", "Together these used 1.9 vCPU-hours."]}}